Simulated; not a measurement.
{"material": "ZrO2 with Al on 12.5% of the cation sites and compensating vacancies on 3.12% of the O sites, with the dopants clustered on neighbouring sites, stress-free", "series": ["ZrO2 with 4 Al on cation sites and 2 anion vacancies, in a cell of 32 formula units, stress-free: the dopants' arrangement changes", "ZrO2 with 4 X on cation sites and 2 anion vacancies, in a cell of 32 formula units, with the dopants clustered on neighbouring sites, stress-free: the element X changes"], "method": "Plane-wave PAW DFT in our DFT code, with static nuclei, in a neutral periodic cell of 32 formula units, Zr28Al4O62. Structures were searched with the learned potential PET-MAD, which also proposed the steps, and relaxed on r²SCAN+rVV10's forces at the k-point (¼, ¼, ¼). Values in r²SCAN, PBEsol and LDA are each relaxed again in that functional, on its own lattice, and HSE06's are single points on the r²SCAN+rVV10 structures. Energies, gaps and charges are taken on four k-points that include Γ, after a search for lower electronic states, which also tries spin in the main method, and in the others if the gap is narrow. A gap is between the last filled and the first empty level there, a defect's included. The smooth cutoff is centred at 570 eV, or 510 eV in HSE06. The cell's edges are free and its angles held, but for the monoclinic phase's own. The polar phase's long axis is a, its polar and spacer layers alternate along b, and its polar axis is c. Space groups are those of the pure oxides. Each phase was tested for a plateau by relaxing its atoms further, towards 0.001 eV/Å, and then its cell if they moved, and any fall of over 0.5 meV per formula unit was kept. Coordinations are Hoppe's effective ones, with their weighted bond lengths. PET-MAD tried each compensating vacancy or guest anion on each site in turn, separately in each stress-free phase. With several such vacancies that reaches only a few of their arrangements, so a phase's lowest one may lie several to tens of meV per formula unit under the one that is given. The search for the tetragonal phase leans against forms in which Hf and Zr lose their eighth bond, and of two searches for a sevenfold phase, one that keeps it whole is preferred to one that half collapses. Two cells' levels are lined up by the mean electrostatic potential at their O atoms. There is no vibrational, surface or interface energy.", "known_errors": ["The checks against measurements give mean differences, for r²SCAN+rVV10 unless another method is named. Our marks were set beforehand. A value's is in brackets, and changes between compositions or stresses have to be within 50% of their size, with 80% going the right way.", "The polar phase's lattice constants, against measured ones of HfO2 with Ce, Y or Zr and of ZrO2: 0.6% off on 16 values (mark 1%). This met our marks.", "The HSE06 gap, against a film of Hf0.5Zr0.5O2: 6% too high on 1 value (mark 10%). This met our marks.", "The tetragonal phase's energy over the monoclinic's at 0 K, against the heats of that change in hot HfO2 and ZrO2: 28% too high on 2 values (mark 30%); the change is 98% off. This missed our marks.", "Whether the dopants with which one lab found a high remanent polarisation (Y, La, Sr, Ba, Nd, Sm and Er) favour polar over monoclinic HfO2, at 6.25%, more than those with a low one (Al, Ga, In, Mg, Co and Ni): 42 of 42 pairs go the right way. This met our marks. The order within either group wasn't tested.", "Which way HfO2's phases move with more Y, Sr, Ba, Mg or Ce, against experiment: 5 of 6 go the right way. This met our marks. The wrong one is Mg's.", "Other dopants weren't checked, nor the effects of vacancies or strain.", "VASP's r²SCAN+rVV10 differs by 6% on 23 energies (of 36 meV per formula unit on average).", "In undoped crystals, on 33 energies (of 47 meV per formula unit on average), the differences from the RPA are 6% for r²SCAN+rVV10, 33% for r²SCAN, 13% for PBEsol, 35% for LDA and 50% for HSE06.", "A doped cell's stress-free phases are searched twice, the second time harder. So a lower form may remain.", "Another quasi-random arrangement of the dopants changed 84 energies between phases by 24% on average, and 28 meV per formula unit at most."], "energy_over_the_polar_phase_meV_per_formula_unit": {"monoclinic (P2₁/c)": {"r²SCAN+rVV10": -21.8, "r²SCAN": -35.8, "PBEsol": -39.4, "LDA": -25.3, "HSE06": -49.5, "methods_agree_on_the_sign": "yes"}, "antipolar orthorhombic (Pbca)": {"r²SCAN+rVV10": -5.6, "r²SCAN": 1.7, "PBEsol": -3.6, "LDA": -6.1, "HSE06": 5.9, "methods_agree_on_the_sign": "no"}, "tetragonal (P4₂/nmc)": {"r²SCAN+rVV10": -9.8, "r²SCAN": -10.3, "PBEsol": -12.5, "LDA": -17.3, "HSE06": -11.5, "methods_agree_on_the_sign": "yes"}}, "lowest_of_these": {"r²SCAN+rVV10": "monoclinic", "r²SCAN": "monoclinic", "PBEsol": "monoclinic", "LDA": "monoclinic", "HSE06": "monoclinic"}, "changes": {"from": "ZrO2 with Al on 12.5% of the cation sites and compensating vacancies on 3.12% of the O sites, stress-free", "the polar phase's own energy, in meV per formula unit": {"methods_agree_on_the_sign": "yes"}, "the monoclinic (P2₁/c) phase's energy over the polar phase's, in meV per formula unit": {"methods_agree_on_the_sign": "yes", "note": "In the other case a cell that this rests on has partly collapsed towards another phase or variant."}, "the antipolar orthorhombic (Pbca) phase's energy over the polar phase's, in meV per formula unit": {"methods_agree_on_the_sign": "yes", "note": "In the other case a cell that this rests on has partly collapsed towards another phase or variant."}, "the tetragonal (P4₂/nmc) phase's energy over the polar phase's, in meV per formula unit": {"methods_agree_on_the_sign": "yes", "note": "In the other case the tetragonal cell has lost many of its eighth bonds, and a cell that this rests on has partly collapsed towards another phase or variant."}, "the polar phase's gap, in eV": {"r²SCAN+rVV10": -0.27, "r²SCAN": -0.27, "PBEsol": -0.24, "LDA": -0.23, "HSE06": -0.29, "methods_agree_on_the_sign": "yes", "note": "In the other case a cell that this rests on has partly collapsed towards another phase or variant."}, "the polar phase's last filled and first empty levels, in eV": {"HSE06": [0.02, -0.27]}}, "phases": {"polar orthorhombic (Pca2₁)": {"search": "PET-MAD relaxed 355 starts, of which 128 kept this phase, and r²SCAN+rVV10 refined 13.", "r²SCAN+rVV10": {"a_b_c_A": [5.242, 5.011, 5.048], "volume_per_cation_site_A3": 33.15, "by_element": {"Al": {"coordination": 4.9, "bond_A": 1.886, "bader_charge_e": 2.59}, "Zr": {"coordination": 6.5, "bond_A": 2.135, "bader_charge_e": 2.69}, "O": {"coordination": 3.2, "bond_A": 2.096, "bader_charge_e": -1.38}}, "mean_anion_shifts_from_fluorite_A": {"tetragonal_along_a": 0.356, "polar_along_c": 0.222, "antipolar_along_c": 0.254}, "rms_shift_from_the_pure_phase_A": 0.2}, "r²SCAN": {"a_b_c_A": [5.265, 5.023, 5.063]}, "PBEsol": {"a_b_c_A": [5.227, 5.002, 5.036]}, "LDA": {"a_b_c_A": [5.172, 4.967, 4.996]}, "gap_eV": {"r²SCAN+rVV10": 3.97, "r²SCAN": 4.01, "PBEsol": 3.52, "LDA": 3.52, "HSE06": 5.08}, "lowest_sites_found": [{"what": "anion vacancy", "bonded_sites": ["Al", "Al", "Al", "Al"], "nearest_dopant_A": 2.1, "nearest_vacancy_A": 3.1}, {"what": "anion vacancy", "bonded_sites": ["Al", "Zr", "Zr"], "nearest_dopant_A": 2.1, "nearest_vacancy_A": 3.1}]}, "monoclinic (P2₁/c)": {"search": "PET-MAD relaxed 187 starts, of which 173 kept this phase, and r²SCAN+rVV10 refined 12.", "r²SCAN+rVV10": {"a_b_c_A": [5.289, 5.108, 5.144], "angles_deg": [90.0, 90.0, 99.9], "volume_per_cation_site_A3": 34.23, "by_element": {"Al": {"coordination": 5.1, "bond_A": 1.908, "bader_charge_e": 2.59}, "Zr": {"coordination": 6.5, "bond_A": 2.13, "bader_charge_e": 2.67}, "O": {"coordination": 3.3, "bond_A": 2.099, "bader_charge_e": -1.38}}}, "r²SCAN": {"a_b_c_A": [5.307, 5.125, 5.152], "angles_deg": [90.0, 90.0, 100.1]}, "PBEsol": {"a_b_c_A": [5.275, 5.1, 5.144], "angles_deg": [90.0, 90.0, 100.2]}, "LDA": {"a_b_c_A": [5.226, 5.058, 5.11], "angles_deg": [90.0, 90.0, 100.1]}, "gap_eV": {"r²SCAN+rVV10": 4.0, "r²SCAN": 4.05, "PBEsol": 3.51, "LDA": 3.48, "HSE06": 5.11}, "last_filled_and_first_empty_levels'_shifts_from_the_polar_phase_eV": {"HSE06": [0.06, 0.09]}, "lowest_sites_found": [{"what": "anion vacancy", "bonded_sites": ["Al", "Al", "Al", "Al"], "nearest_dopant_A": 2.1, "nearest_vacancy_A": 2.9}, {"what": "anion vacancy", "bonded_sites": ["Al", "Zr", "Zr"], "nearest_dopant_A": 2.1, "nearest_vacancy_A": 2.9}]}, "antipolar orthorhombic (Pbca)": {"search": "PET-MAD relaxed 203 starts, of which 184 kept this phase, and r²SCAN+rVV10 refined 7.", "r²SCAN+rVV10": {"a_b_c_A": [5.221, 4.987, 5.014], "volume_per_cation_site_A3": 32.64, "by_element": {"Al": {"coordination": 5.2, "bond_A": 1.923, "bader_charge_e": 2.59}, "Zr": {"bond_A": 2.14, "bader_charge_e": 2.68}, "O": {"coordination": 3.3, "bond_A": 2.106, "bader_charge_e": -1.38}}}, "r²SCAN": {"a_b_c_A": [5.231, 5.001, 5.03]}, "PBEsol": {"a_b_c_A": [5.212, 4.979, 5.006]}, "LDA": {"a_b_c_A": [5.173, 4.942, 4.964]}, "gap_eV": {"r²SCAN+rVV10": 4.06, "r²SCAN": 4.09, "PBEsol": 3.59, "LDA": 3.57, "HSE06": 5.18}, "last_filled_and_first_empty_levels'_shifts_from_the_polar_phase_eV": {"HSE06": [-0.09, 0.01]}, "lowest_sites_found": [{"what": "anion vacancy", "bonded_sites": ["Al", "Al", "Al", "Al"], "nearest_dopant_A": 2.2, "nearest_vacancy_A": 2.6}, {"what": "anion vacancy", "bonded_sites": ["Al", "Al", "Zr", "Zr"], "nearest_dopant_A": 2.2, "nearest_vacancy_A": 2.6}]}, "tetragonal (P4₂/nmc)": {"search": "PET-MAD relaxed 195 starts, of which 191 kept this phase, and r²SCAN+rVV10 refined 16.", "r²SCAN+rVV10": {"a_b_c_A": [5.184, 5.06, 5.058], "volume_per_cation_site_A3": 33.17, "by_element": {"Al": {"coordination": 4.7, "bond_A": 1.849, "bader_charge_e": 2.59}, "Zr": {"coordination": 6.5, "bond_A": 2.142, "bader_charge_e": 2.69}, "O": {"coordination": 3.1, "bond_A": 2.09, "bader_charge_e": -1.38}}, "rms_shift_from_the_pure_phase_A": 0.29, "share_of_Hf_and_Zr_with_eight_bonds_of_those_that_vacancies_allow": 0.86}, "r²SCAN": {"a_b_c_A": [5.21, 5.071, 5.07]}, "PBEsol": {"a_b_c_A": [5.168, 5.052, 5.052]}, "LDA": {"a_b_c_A": [5.109, 5.014, 5.012]}, "gap_eV": {"r²SCAN+rVV10": 4.16, "r²SCAN": 4.2, "PBEsol": 3.74, "LDA": 3.75, "HSE06": 5.3}, "last_filled_and_first_empty_levels'_shifts_from_the_polar_phase_eV": {"HSE06": [-0.06, 0.16]}, "lowest_sites_found": [{"what": "anion vacancy", "bonded_sites": ["Al", "Al", "Al", "Al"], "nearest_dopant_A": 2.1, "nearest_vacancy_A": 5.7}, {"what": "anion vacancy", "bonded_sites": ["Zr", "Zr", "Zr", "Zr"], "nearest_dopant_A": 4.1, "nearest_vacancy_A": 5.7}]}, "non-polar orthorhombic (Pbcn)": {"search": "PET-MAD relaxed 395 starts, of which 16 kept this phase, and r²SCAN+rVV10 refined 3.", "not_found": "In r²SCAN+rVV10 it relaxed to a structure nearer to the tetragonal phase. It ended 0.33 Å rms from the pure tetragonal phase, with 2 atoms over 0.7 Å from its sites, and 15% of the way to the antipolar phase. That end lies at +5.9 meV per formula unit from the polar phase."}}, "r²SCAN+rVV10_structure_of_the_polar_phase": {"cell_A": [[10.484, 0.0, 0.0], [0.0, 10.022, 0.0], [0.0, 0.0, 10.097]], "fractional_positions": {"Al": "0.9966 0.0022 0.0106; 0.9700 0.2474 0.2581; 0.2258 0.9900 0.2629; 0.3088 0.2721 0.9919", "Zr": "0.0140 0.0139 0.4869; 0.9847 0.2284 0.7589; 0.0229 0.4953 0.0076; 0.0120 0.5002 0.5076; 0.9907 0.7455 0.2490; 0.9870 0.7440 0.7522; 0.2345 0.0154 0.7431; 0.2645 0.2325 0.4810; 0.2309 0.4945 0.2568; 0.2384 0.4993 0.7557; 0.2659 0.7424 0.0202; 0.2576 0.7387 0.5011; 0.5073 0.0107 0.9993; 0.5139 0.0088 0.4898; 0.4839 0.2400 0.2386; 0.4794 0.2431 0.7393; 0.5199 0.5177 0.0001; 0.5118 0.5065 0.4987; 0.4869 0.7495 0.2564; 0.4781 0.7452 0.7463; 0.7409 0.0126 0.2456; 0.7286 0.0088 0.7480; 0.7684 0.2470 0.0036; 0.7664 0.2435 0.4979; 0.7391 0.5084 0.2493; 0.7363 0.5094 0.7478; 0.7715 0.7452 0.9961; 0.7635 0.7418 0.4997", "O": "0.1132 0.1376 0.3330; 0.1332 0.1456 0.6161; 0.0930 0.0808 0.8830; 0.0665 0.3859 0.1806; 0.1799 0.4040 0.4304; 0.0672 0.4029 0.6877; 0.1887 0.3897 0.9285; 0.1383 0.6349 0.1385; 0.1085 0.6401 0.3838; 0.1361 0.6358 0.6341; 0.1193 0.6513 0.8894; 0.0967 0.9187 0.1384; 0.1749 0.9030 0.4106; 0.0711 0.9030 0.6654; 0.3806 0.1321 0.0972; 0.3585 0.0932 0.3515; 0.3795 0.1040 0.6119; 0.3358 0.1453 0.8588; 0.3247 0.3545 0.1567; 0.4287 0.3369 0.4143; 0.3204 0.3475 0.6562; 0.4383 0.3596 0.9120; 0.3890 0.6217 0.1264; 0.3610 0.6037 0.3765; 0.3846 0.6082 0.6277; 0.3653 0.6184 0.8820; 0.3233 0.8579 0.1850; 0.4305 0.8362 0.4350; 0.3110 0.8437 0.6731; 0.3829 0.8765 0.9122; 0.6390 0.1420 0.1209; 0.6151 0.1457 0.3692; 0.6314 0.1446 0.6199; 0.5978 0.1414 0.8721; 0.5719 0.4099 0.1743; 0.6833 0.4114 0.4297; 0.5704 0.4096 0.6743; 0.6880 0.4150 0.9291; 0.6425 0.6494 0.1264; 0.6137 0.6417 0.3761; 0.6317 0.6457 0.6243; 0.6135 0.6502 0.8738; 0.5686 0.9128 0.1731; 0.6804 0.9074 0.4188; 0.5617 0.9107 0.6722; 0.6698 0.9035 0.9235; 0.9114 0.1157 0.1200; 0.8666 0.1127 0.3684; 0.8842 0.1021 0.6223; 0.8457 0.1140 0.8726; 0.8218 0.3365 0.1859; 0.9370 0.3369 0.4223; 0.8223 0.3414 0.6755; 0.9351 0.3396 0.9262; 0.8929 0.6079 0.1265; 0.8655 0.6111 0.3743; 0.8839 0.6084 0.6253; 0.8679 0.6088 0.8757; 0.8297 0.8497 0.1712; 0.9284 0.8485 0.4194; 0.8154 0.8405 0.6791; 0.9368 0.8546 0.9282"}}, "run_times": ["one phase's search with PET-MAD, and its r²SCAN+rVV10 relaxations in our DFT code, 10 runs (94 atoms): 542 to 5,697 s each on 8 vCPUs (AMD EPYC, AMD EPYC 9755, Intel Xeon).", "tighter r²SCAN+rVV10 relaxations of the phases in our DFT code, 4 runs (94 atoms): 55 to 75 s each on 8 vCPUs (AMD EPYC 9755).", "r²SCAN+rVV10 single points in our DFT code, with a search for lower electronic states and Bader charges (94 atoms): 1,373 s on 8 vCPUs (AMD EPYC 9755).", "the phases, bands and saddle relaxed again in r²SCAN, in our DFT code, with steps from PET-MAD (94 atoms): 1,369 s on 8 vCPUs (AMD EPYC 9755).", "tighter r²SCAN relaxations of the phases in our DFT code (94 atoms): 191 s on 8 vCPUs (AMD EPYC 9755).", "r²SCAN single points in our DFT code, with a search for lower electronic states (94 atoms): 476 s on 8 vCPUs (AMD EPYC 9755).", "the phases, bands and saddle relaxed again in PBEsol, in our DFT code, with steps from PET-MAD (94 atoms): 1,050 s on 8 vCPUs (AMD EPYC 9755).", "tighter PBEsol relaxations of the phases in our DFT code (94 atoms): 169 s on 8 vCPUs (AMD EPYC 9755).", "PBEsol single points in our DFT code, with a search for lower electronic states (94 atoms): 113 s on 8 vCPUs (AMD EPYC 9755).", "the phases, bands and saddle relaxed again in LDA, in our DFT code, with steps from PET-MAD (94 atoms): 981 s on 8 vCPUs (AMD EPYC 9755).", "tighter LDA relaxations of the phases in our DFT code (94 atoms): 112 s on 8 vCPUs (AMD EPYC 9755).", "LDA single points in our DFT code, with a search for lower electronic states (94 atoms): 154 s on 8 vCPUs (AMD EPYC 9755).", "HSE06 single points in our DFT code, with a search for lower electronic states, 2 runs (94 atoms): 12 to 50 s each on one H100."]}